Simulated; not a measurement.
{"formula": "HfCo3B2", "space_group": "P6/mmm", "property": "optical response and colour of a metal", "method": {"name": "r²SCAN", "program": "dft", "known_error": "In our tests on 21 metals, its reflectance near 633 nm missed the measured one by 4 percentage points in the median, but by 19 to 28 in copper, TiN and AuAl₂, and in an earlier test by 38 in VN."}, "notes": ["The spectrum is that of independent particles, without local fields or spin–orbit coupling. The free electrons' damping isn't calculated, but taken as 0.1 eV. The transitions between bands are smeared by 0.1 eV, and their lifetimes, which would smooth peaks and dips, are left out.", "A reflectance is a flat surface's at normal incidence, and the colour is that of its mirror reflection in daylight. They and ε are means over polarisations. The film is free-standing and has that mean ε, and the sunlight is AM1.5G. The sphere is far smaller than the wavelength, and a value for a range is a mean over photon energy.", "The lowest plasmon is taken as the first energy at which ε₁ rises through zero with an ε₂ under 2, or under 5 if that zero is sharp. The strongest peak of energy loss can lie far higher. Over 8 eV ε₁ often grazes zero, so the plasmon can be many eV wide, and another zero could have counted. Its energy hasn't been tested against measurement.", "The remaining notes are on the crystal's structure and ground state.", "A real form can lie above another if it is made at high pressure or temperature. DFT can also misrank two forms, as r²SCAN puts rutile above anatase, and hcp Co above bcc.", "r²SCAN puts the magnetic metals Cr, Fe and Co too low in energy beside many of their compounds, so one that has been made can seem unstable, most of all where that element is among its competing phases."], "caution": "The crystal's structure or ground state is in some doubt; see the notes after the results.", "structure": {"cell": {"a": 4.791, "c": 3.025}, "sites": [["Hf", "1a", 0, 0, 0], ["Co", "3g", 0.5, 0, 0.5], ["B", "2c", "1/3", "2/3", 0]], "relaxed_in": "r²SCAN", "starting_structure": "a measured one from the Crystallography Open Database"}, "values": {"unscreened_plasma_energy_of_free_electrons_eV": 4.61, "least_unscreened_plasma_energy_over_polarisations_eV": 2.91, "polarisation_of_plasmon_and_onset": "along c", "lowest_plasmon_eV": 16.15, "interband_onset_eV": null, "reflectance_percent": {"450 nm": 53, "550 nm": 51, "633 nm": 59, "650 nm": 60}, "permittivity_at_633_nm": {"ε1": -3.3, "ε2": 24}, "interband_ε2": {"0.5 eV": 62, "0.75 eV": 36, "1 eV": 30, "1.25 eV": 22, "1.5 eV": 26, "2 eV": 22, "3 eV": 13, "5 eV": 8.6}, "plasmonic_quality_−ε1/ε2_at_633_nm": 0.14, "colour_CIELAB": {"L*": 78, "a*": 4, "b*": 0, "C*": 4}, "sunlight_absorbed_by_an_opaque_piece_percent": 39, "daylight_through_a_10_nm_film_percent": 23, "width_of_hyperbolic_range_eV": 0.0, "absorption_of_a_small_sphere_in_water_um2_per_um3": {"400 to 700 nm": 16, "700 to 1350 nm": 3.7}, "mean_interband_ε2_from_800_to_2500_nm": 33}, "ground_state": {"method": "r²SCAN", "program": "dft", "energy_above_hull_meV_per_atom": 47, "magnetic_order": "none"}, "notes_on_the_results": {"notes": ["The free electrons' plasma energy is 4.61 eV (2.9 across c and 6.8 along c). The plasmon is given for light polarised along c, where the crystal conducts best. That polarisation's ε₁ first rises through zero at 2.30 eV, but with an ε₂ of 13 that is too damped to count as a plasmon. The lowest zero that is sharp, or has little loss, is the plasmon at 16.15 eV.", "Up to 8 eV, the mean ε₂ of the transitions between bands has a local peak of 11 at 6.0 eV. For light polarised along c, the ε₂ of the transitions between bands is already over 1 at 0.3 eV, the lowest energy that is looked at, so no onset is given. A clear window, in which it stays under 1 just above the plasmon, is looked for only where the plasmon lies under 5 eV.", "At 633 nm, depending on the polarisation, it reflects 62% across c and 53% along c, a contrast of 9 points.", "The absorption of a small sphere of it in water has no strong, clear peak between 0.5 and 5 eV, but rises to 47 μm² per μm³ by 5 eV. The sphere's plasmon needs ε₁ near −3.5 and a small ε₂.", "From 5.93 eV to 7.79 eV, ε₁ is negative for one polarisation and positive for another, and that is the widest of several such stretches. But to count as hyperbolic it has to be larger in size than ε₂ in both, and no such range is 0.05 eV wide. Within that stretch it comes nearest at 6.16 eV, where ε is 1.7 + 7.8i across c and −4.9 + 14i along c.", "The remaining notes are on the crystal's structure and ground state.", "Another structure of this formula, one from the Materials Project in space group R-3m, lies 15 meV per atom below the crystal."]}, "run_times": {"this_property": ["r²SCAN single point with independent-particle optics (6 atoms, 1,134 k-points, 42 empty bands): 7.2 min on 4 vCPUs (AMD EPYC)."]}}